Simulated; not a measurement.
{"formula": "La2CuAu3Ga4", "space_group": "P-4m2", "property": "relaxed structure and formation energy", "method": {"name": "r²SCAN", "program": "our DFT code", "known_error": "On alloys and other crystals with few anions or none in our tests, it missed measured formation enthalpies by 0.05 eV per atom and volumes by 1.5% on average. Its competing phases and elements may have used any of our builds. Put on one zero, their energies agreed within 0.13 meV per atom in nine of ten, but about one magnetic run in fifty ended in another state."}, "notes": ["A learned potential took the relaxation's first steps, and DFT finished it. No distortion of lower symmetry was looked for, except any that an order of spins or orbitals brings, so the crystal may be unstable against one.", "The values with spin–orbit coupling rest on a further run, with no atom moved. All the others leave it out. In our tests on six compounds, our DFT code and VASP differed by 0.01 eV per atom on average in the coupling's effect on the formation energy.", "The hull is built from a list of measured and predicted phases of these elements, in the same method. Most of those were relaxed by a learned potential and then loosely by DFT, which in a few left the potential's cell as it was.", "In our tests the cohesive energies of 22 transition metals missed by 0.4 eV per atom on average, and a compound carries its elements' errors in proportion.", "The states at the Fermi level are averaged over about 0.1 eV.", "A label such as Au1 counts that element's sites, in the structure's order.", "The formation energy is relative to double hcp La, fcc Cu, fcc Au and α-Ga.", "Our list of phases has no other structure of this formula, so none was compared."], "structure": {"cell": {"a": 4.397, "c": 10.496}, "sites": [["La", "2g", 0, 0.5, 0.2458], ["Cu", "1a", 0, 0, 0], ["Au", "1b", 0.5, 0.5, 0], ["Au", "2g", 0, 0.5, 0.6333], ["Ga", "1c", 0.5, 0.5, 0.5], ["Ga", "1d", 0, 0, 0.5], ["Ga", "2g", 0, 0.5, 0.8762]], "relaxed_in": "r²SCAN", "before_relaxation": {"source": "a calculated one from the Alexandria database", "space_group": "P-4m2", "cell": {"a": 4.451, "c": 10.525}, "sites": [["La", "2g", 0, 0.5, 0.2447], ["Cu", "1a", 0, 0, 0], ["Au", "1b", 0.5, 0.5, 0], ["Au", "2g", 0, 0.5, 0.6342], ["Ga", "1c", 0.5, 0.5, 0.5], ["Ga", "1d", 0, 0, 0.5], ["Ga", "2g", 0, 0.5, 0.8758]]}}, "values": {"formation_energy_eV_per_atom": -0.692, "energy_above_hull_meV_per_atom": 13, "cohesive_energy_eV_per_atom": 4.03, "band_gap_eV": 0.0, "states_at_fermi_level_per_eV_per_atom": 0.54, "unenhanced_sommerfeld_coefficient_mJ_per_K2_per_mol_of_atoms": 1.27, "density_g_per_cm3": 9.91, "volume_Å3_per_atom": 20.29, "magnetic_order": "none", "formation_energy_with_spin_orbit_eV_per_atom": -0.715, "band_gap_with_spin_orbit_eV": 0.0, "states_at_fermi_level_with_spin_orbit_per_eV_per_atom": 0.53, "dimensions_of_bonding": 3, "is_polar": false, "nearest_neighbours_Å": {"Au–Ga": 2.55, "Cu–Ga": 2.55, "La–Au": 3.36}, "neighbours": {"La": "6 Au (4 at 3.36 and 2 at 3.39 Å), 8 Ga (4 at 3.36 and 4 at 3.46 Å) and 2 Cu at 3.39 Å", "Cu": "4 Ga at 2.55 Å, 4 Au at 3.11 Å and 4 La at 3.39 Å [distorted cuboctahedron]", "Au1": "4 Ga at 2.55 Å, 4 Cu at 3.11 Å and 4 La at 3.39 Å [distorted cuboctahedron]", "Au2": "5 Ga (1 at 2.55 and 4 at 2.61 Å) and 4 La at 3.36 Å", "Ga1 and Ga2": "4 Au at 2.61 Å, 4 Ga at 3.11 Å and 4 La at 3.46 Å [distorted cuboctahedron]", "Ga3": "3 Au at 2.55 Å, 2 Cu at 2.55 Å and 4 La at 3.36 Å"}, "lowest_mixture_of_other_formulas": [{"formula": "LaAu2Ga2", "space_group": "P4/nmm", "share_of_atoms": 0.417, "formation_energy_eV_per_atom": -0.76, "structure_is_from": "Alexandria"}, {"formula": "La2Au3Ga5", "space_group": "Ibam", "share_of_atoms": 0.278, "formation_energy_eV_per_atom": -0.757, "structure_is_from": "Alexandria"}, {"formula": "LaCu9Ga4", "space_group": "I4/mcm", "share_of_atoms": 0.156, "formation_energy_eV_per_atom": -0.272, "structure_is_by_analogy": true}, {"formula": "LaAuGa", "space_group": "Imm2", "share_of_atoms": 0.15, "formation_energy_eV_per_atom": -0.905, "structure_is_from": "Alexandria"}], "energy_above_that_mixture_meV_per_atom": 13}, "notes_on_the_results": {"notes": ["No lower state came from starting with parallel or opposed spins."]}, "run_times": {"relaxation_and_ground_state": ["The learned potential PET-MAD, first guess at the structure, which DFT may not use (10 atoms): 14 s on 4 vCPUs (AMD EPYC).", "Our DFT code, r²SCAN single point, 8 runs (10 atoms): from 13 s (196 k-points, light settings) to 33 s (192 k-points, spin-polarised, light settings) on 4 vCPUs (AMD EPYC), summing to 3.0 min.", "Our DFT code, r²SCAN single point, 4 runs (20 atoms, spin-polarised, light settings): from 21 s (98 k-points) to 37 s (96 k-points) on 16 vCPUs (AMD EPYC), summing to 1.8 min.", "Our DFT code, r²SCAN relaxation (10 atoms, 196 k-points, 4 steps): 11 s on 16 vCPUs (AMD EPYC).", "Our DFT code, r²SCAN single point with band energies (10 atoms, 256 k-points, bands at 121 k-points): 17 s on 16 vCPUs (AMD EPYC).", "Our DFT code, r²SCAN single point with density of states (10 atoms, 147 k-points, 1,176-point k-mesh for the density of states): 10 s on 16 vCPUs (AMD EPYC).", "Our DFT code, r²SCAN+SOC single point with density of states (10 atoms, 147 k-points, 1,176-point k-mesh for the density of states): 43 s on 16 vCPUs (AMD EPYC).", "Together these used 63 vCPU-minutes."]}}